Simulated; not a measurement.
{"formula": "K2OsCdH6", "space_group": "P-3m1", "property": "refractive index and optical absorption", "method": {"name": "r²SCAN by independent particles, moved to HSE06's gap, without excitons, local fields, phonons or spin–orbit coupling", "program": "dft", "known_error": "In our tests on 54 crystals with direct gaps over 1.2 eV, it missed the refractive index measured below the gap by 3% on average, while Abbe numbers were about a quarter too high, and absorption near the edge was often only half the measured."}, "notes": ["If p, d or f levels of Os form a band edge, spin–orbit coupling mixes them, which can brighten a weak or forbidden transition, though not one that parity forbids, and can shrink the spread between polarisations.", "If this gap lies between the filled and the empty d levels of Os, excitations within that shell can absorb light far below it.", "The onsets share the error of HSE06's gap. In our tests on 13 compounds of Ru, Rh or Os without moments, to which it gave under 2.3 eV, HSE06's gap was always wider than the measured one, by 0.35 eV on average.", "The remaining notes are on the crystal's structure and ground state.", "The gap in r²SCAN is typically 20 to 30% too narrow, by our tests."], "caution": "Some of these results are doubtful; see the notes after them.", "structure": {"cell": {"a": 5.893, "c": 5.222}, "sites": [["K", "2d", "1/3", "2/3", 0.1932], ["Os", "1a", 0, 0, 0], ["Cd", "1b", 0, 0, 0.5], ["H", "6i", 0.1443, 0.8557, 0.8296]], "relaxed_in": "r²SCAN", "starting_structure": "a calculated one from the Alexandria database"}, "values": {"refractive_index_at_long_wavelengths": 1.88, "electronic_permittivity": 3.54, "refractive_index_at_589_nm": 1.94, "refractive_index_at_589_nm_by_polarisation": {"across c": 1.81, "along c": 2.17}, "birefringence_at_long_wavelengths": 0.297, "birefringence_at_589_nm": 0.353, "abbe_number": 21, "onset_of_direct_absorption_at_1_per_μm_eV": 3.73, "onset_above_band_gap_eV": 0.54, "onset_of_direct_absorption_at_10_per_μm_eV": 5.2, "direct_absorption_at_589_nm_per_μm": 0, "efficiency_of_an_ideal_solar_cell_0.5_μm_thick_by_direct_absorption_percent": 0.4}, "ground_state": {"method": "r²SCAN", "program": "dft", "energy_above_hull_meV_per_atom": 6, "magnetic_order": "none"}, "notes_on_the_results": {"notes": ["Every transition is moved up by 0.83 eV, which makes the least direct gap 3.51 eV, as in HSE06. The band gap in HSE06 is 3.19 eV, and without phonons nothing is absorbed between the two.", "The transition across r²SCAN's least direct gap, at L, is forbidden or nearly so: its Kane energy 2|p|²/m is under 0.01 eV. The first transition at that point whose mean Kane energy is 1 eV or more lies 2.09 eV higher.", "Some polarisation reaches 1 per μm at 3.72 eV, and at 3.99 eV all of them do, a spread of 0.27 eV. By axis, it is first reached at 3.99 eV across c and 3.72 eV along c.", "Up to 11 eV, the mean ε₂, smoothed by 0.1 eV, has peaks of 0.78 at 4.1 eV, 5.7 at 6.1 eV, 4.7 at 6.7 eV and 4.5 at 7.5 eV.", "Sunlight (AM1.5G) offers 1.1 mA/cm² above the band gap of 3.19 eV, of which a film 500 nm thick on a mirror, with no reflection at its front, absorbs 0.2 by direct transitions. With only the radiative loss of a perfect absorber with that gap, a film's efficiency would be 0.4%. With so indirect a gap a real film also absorbs with a phonon's help, as silicon does, and could be far more efficient.", "Spin–orbit coupling, which is left out, narrows the least direct gap by 0.16 eV, and may move the onsets by as much."]}, "run_times": {"this_property": ["HSE06 single point with band energies (10 atoms, 80 k-points, bands at 4 k-points): 15 s on 16 vCPUs (Intel Xeon).", "r²SCAN single point with independent-particle optics (10 atoms, 150 k-points, 68 bands, k·p interpolation between the k-points): 50 s on 4 vCPUs (Intel Xeon).", "r²SCAN single point with independent-particle optics (10 atoms, 150 k-points, 1 k-point for the optics, 22 empty bands): 8 s on 4 vCPUs (AMD EPYC).", "Together these used 7.9 vCPU-minutes."]}}